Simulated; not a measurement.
{"formula": "CsErZnSe3", "space_group": "Cmcm", "property": "point defect", "of": {"defect": "Se vacancy", "site": ["Se", "8f", 0, 0.3817, 0.5564]}, "method": {"name": "r²SCAN+rVV10 supercell at one k-point, searched from several starting structures in PBEsol, corrected for its size, and set against HSE06's band edges", "program": "VASP 6.6.1, with our DFT code for the band edges and the permittivity, and pydefect 0.10.1 for the correction", "known_error": "Seven anion vacancies' levels were 0.6 eV from measured ones on average; formation energies were 0.5 eV off for Schottky and Frenkel pairs, nearly all in halides, and a like calculation of neutral oxygen vacancies was 0.8 eV off."}, "notes": ["Charges from +2 to 0 were calculated, in a supercell of 48 atoms whose images lie 10.0 Å apart. There, at one mean-value k-point, away from Γ, VASP relaxed seven defect structures with PBEsol, and then, with r²SCAN+rVV10, the best at each charge that the defect held. A relaxation stops, often at its first step in the second functional, once it is predicted to gain under 4 meV more in the first or 8 meV in the second, and that gain is counted. One that runs out of steps may have up to 50 meV left. The size correction (after Kumagai and Oba) uses a static permittivity of 6.7 to 12.3 by axis. Of two sites it is on the one that is lowest at a charge of +2, by 0.49 eV in PBEsol. Its other charges were started only there, and on another site its levels may differ.", "The remaining notes are on the crystal's structure and ground state.", "Er is calculated as trivalent, with its 4f electrons held in the core, so their moment and levels are left out. Its PAW file is pslibrary's, regenerated with an added f projector that was set by agreement with VASP.", "The gap in r²SCAN+rVV10 is usually too narrow, but the 4f levels that are left out, above all Pr's and Tb's, can really lie inside a wide gap, and make the real one narrower still."], "caution": "Some of these results are doubtful; see the notes after them.", "structure": {"cell": {"a": 4.092, "b": 15.799, "c": 10.8}, "sites": [["Cs", "4c", 0, 0.2587, 0.25], ["Er", "4a", 0, 0, 0], ["Zn", "4c", 0, 0.5407, 0.25], ["Se", "4c", 0, 0.946, 0.25], ["Se", "8f", 0, 0.3817, 0.5564]], "relaxed_in": "r²SCAN+rVV10", "starting_structure": "a measured one from the Crystallography Open Database"}, "values": {"host_band_gap_eV": 3.05, "stable_charges": [2, 1, 0], "further_charges_may_be_stable": true, "transition_levels": [{"charges": "+2/+1", "above_valence_band_eV": 1.08, "below_conduction_band_eV": 1.97}, {"charges": "+1/0", "above_valence_band_eV": 1.19, "below_conduction_band_eV": 1.86}], "formation_energy_with_fermi_level_at_valence_band_top_eV": {"+2": -0.65, "+1": 0.43, "0": 1.62}, "formation_energy_with_fermi_level_in_mid_gap_eV": 1.62, "growth_for_these_energies": {"favours_the_defect": "most", "chemical_potentials_from_elements_at_0_K_eV": {"Se": -1.85}, "in_equilibrium_with": ["elemental Zn", "solid CsErSe₂ (structure by analogy)"]}, "opposite_growth": {"chemical_potentials_from_elements_at_0_K_eV": {"Se": 0.0}, "in_equilibrium_with": ["elemental Se"], "adds_to_formation_energy_eV": 1.85}, "unpaired_electrons": {"+2": 0, "+1": 1, "0": 0}, "capture_of_a_carrier": {"charge_before": 1, "captures": "electron", "zero_phonon_line_eV": 1.86, "relaxation_energy_eV": 0.79, "mean_phonon_energy_meV": 17, "huang_rhys_factor": 47.6, "classical_barrier_to_nonradiative_capture_eV": 0.36, "emission_peak_if_radiative_eV": 1.07, "emission_width_at_300_K_eV": 0.48}}, "ground_state": {"method": "r²SCAN+rVV10", "program": "our DFT code", "energy_above_hull_meV_per_atom": 0, "magnetic_order_without_4f_moments": "none"}, "notes_on_the_results": {"notes": ["Aligned by the mean electrostatic potential, HSE06's valence-band top lies 0.29 eV below r²SCAN+rVV10's, and its conduction-band bottom 0.19 eV above r²SCAN+rVV10's, whose gap is 2.57 eV with the supercell's settings. The 4f electrons of Er are held in the core, so any band edge, level or trapping that they would bring is left out. Unless it is said below, a deep level stays put while those edges move, so its depth changes by that edge's shift.", "At a charge of +2, its nearest Zn (at first 2.42 Å away) moves about 0.6 Å outwards, and its 2 nearest Er (at first 2.84 Å away) move about 0.4 Å outwards. At a charge of +1, with one unpaired electron and 33% of the atoms' spin on one Zn, its nearest Zn (at first 2.42 Å away) moves about 0.1 Å inwards, and its 2 nearest Er (at first 2.84 Å away) move about 0.25 Å outwards. At a charge of 0, its nearest Zn (at first 2.42 Å away) moves about 0.55 Å inwards, and its 2 nearest Er (at first 2.84 Å away) move about 0.1 Å outwards.", "At a charge of +1 the defect can capture an electron from the conduction-band bottom, which frees 1.86 eV. The atoms then move, by 5.1 amu^½ Å in mass-weighted distance, and give 0.79 eV to phonons, so the emission peaks at 1.07 eV. Of that relaxation, 0.17 eV is the correction for the cell's size, mostly for the ions' polarisation beyond it. The motion and its forces are only those within the cell. By the forces that set off that motion, the phonons' mean energy is 17 meV, and so the Huang–Rhys factor is 48. That makes the band 0.27 eV wide at half its height in the cold, and 0.48 eV at 300 K. The two states' parabolas cross 0.36 eV up, which is the classical barrier to capture without light. Any error in HSE06's gap passes into these energies. Stiff modes rule the phonons' mean energy, so the Huang–Rhys factor is a lower bound. In our tests in GaN, this method's emission peaks were 0.15 to 0.9 eV too low.", "No run was made at a negative charge, since the search stops where PBEsol shows no level of the defect's own for more electrons, so such a state isn't ruled out.", "A separate search, for the crystal's doping limits, found this defect lower, with a formation energy at the valence-band top of 4.49 eV at a charge of −1 and 7.25 eV at −2, though perhaps on another site. So a stable charge or a level may be missing or wrong here.", "With the Fermi level less than 0.33 eV above the valence-band top its energy is below zero, so it would form until it had pushed the Fermi level back.", "The charge +1 is stable by only 0.06 eV, which is within this method's error, so it may not be stable at all. HSE06 often makes so wide a gap too narrow, by a few tenths of an eV or, in the widest, by over 2 eV, so levels may lie further from one edge or both than is given, and one just inside the true gap may be missed. The edges' error also passes into the formation energies of charged states, and of those with a shallow or localised carrier."]}, "run_times": {"this_property": ["Our DFT code, r²SCAN single point, 2 runs (12 atoms): 16 s (48 k-points) and 25 s (120 k-points) on 4 vCPUs (Intel Xeon).", "Our DFT code, r²SCAN single point with band energies (12 atoms, 48 k-points, bands at 49 k-points): 9 s on 16 vCPUs (AMD EPYC).", "Our DFT code, r²SCAN single point with band energies (12 atoms, 48 k-points, bands at 8 k-points): 17 s on 4 vCPUs (Intel Xeon).", "Our DFT code, HSE06 single point with band energies (12 atoms, 48 k-points, bands at 1 k-point): 5.4 min on 16 vCPUs (Intel Xeon).", "Our DFT code, r²SCAN single point with band energies (12 atoms, 81 k-points, bands at 4 k-points): 59 s on 4 vCPUs (Intel Xeon).", "Our DFT code, r²SCAN DFPT Γ-point phonons, permittivity and Born charges with their ground state (12 atoms, 81 k-points, 768-point k-mesh for the field's response in a reduced basis): 32 min on 16 vCPUs (Intel Xeon).", "pydefect, finite-size charge corrections, 8 runs: 2 to 3 s each on 4 vCPUs (Intel Xeon), summing to 17 s.", "Its runs, timed or not, include those on the perfect crystal, and any on an element, but not those behind its hull of competing phases."]}}